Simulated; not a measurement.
{"formula": "Fe2BP3O12", "space_group": "P6_3/m", "property": "Bader charges", "method": {"name": "r²SCAN+U (U = 2.5 eV on Fe), with Bader's analysis of the density", "program": "our DFT code", "known_error": "In our tests on over 100 crystals, our DFT code's and VASP's mean charges of an element differed by 0.01 e in the median, and by about 0.3 e at most, in perchlorates, where our DFT code's match a calculation with all the electrons."}, "notes": ["Sites are numbered by element in the order of the structure's list, and are given only where an element's atoms differ by 0.05 e or more.", "A Bader charge is not an oxidation state: in a salt it's usually smaller, and in an alloy it also counts how the atoms share the space.", "Our own script averages the atoms' charges, and gives any maximum of the density on a bond between two like atoms of a non-metal or metalloid to those atoms.", "The remaining notes are on the crystal's structure and ground state.", "In our tests on oxides, the gap in r²SCAN with a U missed measured ones by 0.5 eV on average, and was about as often too wide as too narrow.", "r²SCAN+U can choose the wrong magnetic order, or give one to a crystal that really has none."], "values": {"mean_charges_e": {"Fe": 2.06, "B": 2.45, "P": 3.9, "O": -1.52}, "charges_of_unlike_sites_e": {"O1": -1.61, "O2": -1.5, "O3": -1.49}, "mean_basin_volumes_Å3": {"Fe": 7.6, "B": 1.6, "P": 2.7, "O": 15.2}}, "structure": {"cell": {"a": 8.037, "c": 7.44}, "sites": [["Fe", "4f", "1/3", "2/3", 0.0485], ["B", "2a", 0, 0, 0.25], ["P", "6h", 0.3601, 0.0452, 0.25], ["O", "6h", 0.0577, 0.1903, 0.25], ["O", "6h", 0.1251, 0.5219, 0.25], ["O", "12i", 0.1629, 0.7298, 0.5798]], "relaxed_in": "r²SCAN+U (U = 2.5 eV on Fe)", "starting_structure": "a measured one from the Crystallography Open Database"}, "ground_state": {"method": "r²SCAN+U", "program": "our DFT code", "energy_above_hull_meV_per_atom": 0, "magnetic_order": "antiferromagnetic"}, "run_times": {"this_property": ["Our DFT code, r²SCAN+U single point with Bader charges (36 atoms, 5×5×5 k-mesh, spin-polarised): 53 s on 16 vCPUs (AMD EPYC)."]}}